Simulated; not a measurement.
{"formula": "MnFe5Ni6", "space_group": "Cmmm", "property": "plasma frequency and Fermi velocity", "method": {"name": "r²SCAN", "program": "The DFT code and BoltzTraP2 26.3.1", "known_error": "In our tests on 28 metals, its plasma frequencies missed the measured ones by 13% in the median and were mostly too high, most of all in the magnets Fe and FeSn, at 1.7 and 2.6 times the measured."}, "notes": ["BoltzTraP2 interpolated the bands from 1687 irreducible k-points. The sums over the Fermi surface are at 300 K, without spin–orbit coupling. The plasma frequency is Drude's, unscreened. All electrons are taken to have one mean free path λ, which isn't calculated. Correlations that make electrons heavier are left out.", "These are the figures of the magnetic order that is given, and can change much with that order.", "The remaining notes are on the crystal's structure and ground state.", "r²SCAN puts the magnetic metals Cr, Fe and Co too low in energy beside many of their compounds, so one that has been made can seem unstable, most of all where that element is among its competing phases.", "r²SCAN can give a metal moments that are too large, or that the real one lacks, and can choose the wrong order."], "values": {"plasma_frequency_eV": 6.21, "rms_fermi_velocity_1e5_m_per_s": 5.06, "resistivity_times_mean_free_path_1e-16_ohm_m2": 8.45, "lowest_plasma_frequency_eV": 6.15, "highest_plasma_frequency_eV": 6.3, "resistivity_times_mean_free_path_along_best_axis_1e-16_ohm_m2": 8.11, "resistivity_times_mean_free_path_along_worst_axis_1e-16_ohm_m2": 9.03, "spin_polarisation_of_current_percent": 55}, "structure": {"cell": {"a": 3.615, "b": 10.837, "c": 6.957}, "sites": [["Mn", "2a", 0, 0, 0], ["Fe", "2d", 0, 0, 0.5], ["Fe", "4i", 0, 0.328, 0], ["Fe", "4j", 0, 0.3342, 0.5], ["Ni", "4l", 0, 0.5, 0.2493], ["Ni", "8n", 0, 0.1675, 0.2535]], "relaxed_in": "r²SCAN", "starting_structure": "a calculated one from the Alexandria database"}, "ground_state": {"method": "r²SCAN", "program": "dft", "energy_above_hull_meV_per_atom": 30, "magnetic_order": "ferromagnetic"}, "notes_on_the_results": {"notes": ["The plasma frequency is 6.30 eV along b, 6.18 along c and 6.15 along a, with a root mean square of 6.21.", "The resistivity times λ is 8.11 × 10⁻¹⁶ Ω m² along a, 8.28 along b and 9.03 along c, with a harmonic mean of 8.45.", "The mean plasma frequency is 5.47 eV for the majority spin and 2.95 eV for the minority spin, which add in squares. In these sums the two spins have 0.14 and 0.51 states per eV and atom, with root-mean-square velocities of 9.48 and 2.72 × 10⁵ m/s. With one relaxation time, the current's spin polarisation is 55%, in favour of the majority spin."]}, "run_times": {"this_property": ["r²SCAN single point with band energies, 16 runs (12 atoms, 750 k-points, spin-polarised): from 27 s to 1.7 min (both of those: bands at 160 k-points) on 16 vCPUs, summing to 11 min.", "BoltzTraP2, band interpolation and Boltzmann transport, 4 runs (12 atoms, 20 bands): from 62 s (258 irreducible k-points) to 84 s (1,687 irreducible k-points) on 4 vCPUs (AMD EPYC), summing to 4.6 min.", "Together these used 3.2 vCPU-hours."]}}